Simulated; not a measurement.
{"formula": "C8H2ClIN2S2Se2", "space_group": "Pc", "property": "relaxed structure and formation energy", "method": {"name": "r²SCAN+rVV10", "program": "dft", "known_error": "On molecular and organic crystals with hydrogen in our tests, none with a Hubbard U, it put 14 formation energies 0.1 eV per atom below their measured enthalpies, and made volumes 5% too small, on average. Its competing phases and elements may have used any of our builds. Put on one zero, their energies agreed within 0.13 meV per atom in nine of ten, but about one magnetic run in fifty ended in another state."}, "notes": ["The values with spin–orbit coupling rest on a further run, with no atom moved. All the others leave it out.", "The hull is built from a list of measured and predicted phases of these elements, in the same method. Most of those were relaxed by a learned potential and then loosely by DFT, which in a few left the potential's cell as it was.", "The cohesive energy is relative to free atoms, and not to free molecules.", "An organic compound can lie far above the hull and still keep, since its bonds change only over high barriers.", "The groups are judged by their atoms' distances, and leave out bonds to metals.", "A label such as C1 counts that element's sites, in the structure's order.", "Our list of phases has no other structure of this formula, so none was compared."], "caution": "Some of these results are doubtful; see the notes after them.", "structure": {"cell": {"a": 6.652, "b": 3.995, "c": 22.622, "beta": 100.06}, "sites": [["C", "2a", 0, 0.0327, 0], ["C", "2a", 0.0897, 0.2899, 0.6087], ["C", "2a", 0.1787, 0.4497, 0.6591], ["C", "2a", 0.248, 0.2755, 0.265], ["C", "2a", 0.4263, 0.2636, 0.245], ["C", "2a", 0.6629, 0.328, 0.9414], ["C", "2a", 0.8168, 0.0432, 0.0235], ["C", "2a", 0.8403, 0.314, 0.9176], ["H", "2a", 0.5272, 0.452, 0.9178], ["H", "2a", 0.8494, 0.423, 0.8743], ["N", "2a", 0.0094, 0.1629, 0.9469], ["N", "2a", 0.6503, 0.1871, 0.9945], ["Se", "2a", 0.2333, 0.1695, 0.5461], ["Se", "2a", 0.8122, 0.1536, 0.5991], ["S", "2a", 0.0422, 0.4491, 0.2168], ["S", "2a", 0.4355, 0.4225, 0.1734], ["I", "2a", 0.1946, 0.0917, 0.3469], ["Cl", "2a", 0.6489, 0.1028, 0.2836]], "relaxed_in": "r²SCAN+rVV10", "before_relaxation": {"source": "a measured one from the Crystallography Open Database", "space_group": "Pc", "cell": {"a": 6.758, "b": 4.094, "c": 23.106, "beta": 99.78}, "sites": [["C", "2a", 0, 0.016, 0], ["C", "2a", 0.0875, 0.276, 0.6085], ["C", "2a", 0.1789, 0.428, 0.6579], ["C", "2a", 0.2471, 0.295, 0.2611], ["C", "2a", 0.4231, 0.294, 0.2411], ["C", "2a", 0.6661, 0.295, 0.9421], ["C", "2a", 0.8163, 0.036, 0.0233], ["C", "2a", 0.8371, 0.277, 0.9171], ["H", "2a", 0.5549, 0.4029, 0.9215], ["H", "2a", 0.8345, 0.3585, 0.8794], ["N", "2a", 0.0133, 0.137, 0.9473], ["N", "2a", 0.6509, 0.166, 0.9949], ["Se", "2a", 0.2282, 0.1792, 0.545], ["Se", "2a", 0.8123, 0.1474, 0.598], ["S", "2a", 0.0413, 0.4735, 0.2148], ["S", "2a", 0.4287, 0.437, 0.1704], ["I", "2a", 0.198, 0.129, 0.343], ["Cl", "2a", 0.6448, 0.1186, 0.2808]]}}, "values": {"formation_energy_eV_per_atom": 0.289, "energy_above_hull_meV_per_atom": 431, "cohesive_energy_eV_per_atom": 4.72, "band_gap_eV": 1.33, "gap_is_direct": false, "least_direct_gap_eV": 1.67, "density_g_per_cm3": 2.86, "volume_Å3_per_atom": 16.44, "magnetic_order": "none", "formation_energy_with_spin_orbit_eV_per_atom": 0.291, "band_gap_with_spin_orbit_eV": 1.33, "least_direct_gap_with_spin_orbit_eV": 1.66, "covalent_groups_of_non_metals_per_formula_unit": {"C8H2ClIN2S2Se2": 1}, "dimensions_of_bonding": 0, "is_polar": true, "nearest_neighbours_Å": {"C–H": 1.08, "C–N": 1.32, "C–C": 1.34, "C–Cl": 1.71, "C–S": 1.74, "C–Se": 1.89, "C–I": 2.08}, "neighbours": {"C1 and C7": "1 N at 1.32 Å, 1 C at 1.41 Å (N–C–C 121 to 122°) and 1 Se at 1.89 Å", "C2": "1 C at 1.35 Å and 2 Se at 1.90 Å", "C3": "1 C at 1.35 Å and 2 S at 1.76 Å", "C4": "1 C at 1.34 Å, 1 S at 1.74 Å (C–C–S 117°) and 1 I at 2.08 Å", "C5": "1 C at 1.34 Å, 1 Cl at 1.71 Å and 1 S at 1.75 Å", "C6 and C8": "1 H at 1.08 Å, 1 N at 1.34 Å and 1 C at 1.38 Å (N–C–C 121 to 122°)", "H1 and H2": "1 C at 1.08 Å", "N1 and N2": "2 C at 1.32 to 1.34 Å (117° apart)", "Se1 and Se2": "2 C at 1.89 to 1.90 Å (93° apart)", "S1 and S2": "2 C at 1.74 to 1.76 Å (95 to 96° apart)", "I": "1 C at 2.08 Å", "Cl": "1 C at 1.71 Å"}, "lowest_mixture_of_other_formulas": [{"formula": "C", "share_of_atoms": 0.444}, {"formula": "(NH4)2SeCl6", "space_group": "Fm-3m", "share_of_atoms": 0.118, "formation_energy_eV_per_atom": -0.662, "structure_is_from": "our own calculations"}, {"formula": "S", "share_of_atoms": 0.111}, {"formula": "Se", "share_of_atoms": 0.086}, {"formula": "N2", "space_group": "P4_2/mnm", "share_of_atoms": 0.083, "formation_energy_eV_per_atom": -0.047, "structure_is_from": "the Materials Project"}, {"formula": "NH4Cl", "space_group": "P-43m", "share_of_atoms": 0.083, "formation_energy_eV_per_atom": -0.706, "structure_is_from": "the Materials Project"}, {"formula": "SeI3", "space_group": "C2/m", "share_of_atoms": 0.074, "formation_energy_eV_per_atom": -0.006, "structure_is_from": "OQMD"}], "energy_above_that_mixture_meV_per_atom": 431}, "measured": ["Measured at an unlisted temperature: a = 6.758 Å, b = 4.094 Å, c = 23.106 Å and β = 99.78° (Suizu and Imakubo, Organic & Biomolecular Chemistry, 2003; COD 7151581). The relaxed volume is 6.0% smaller. In the measured cell, the relaxed fractional coordinates put every atom but H within 0.17 Å of its measured place, and every H within 0.33 Å. A measured place of H is often rough, above all where it was found with X-rays, which hardly see H and put it too near the atom that it is bonded to.", "Measured: volume 17.50 Å³/atom (293 K, diffraction)."], "notes_on_the_results": {"notes": ["DFT reaches this structure both by itself and after a learned potential has taken the relaxation's first steps. No distortion of lower symmetry was looked for, except any that an order of spins or orbitals brings, so the crystal may be unstable against one.", "Its volume ends 6% smaller than in the measured structure from which it began. The calculation leaves out thermal and zero-point expansion.", "The strongest bonds, judged by their lengths, form separate C₈H₂N₂Se₂S₂ICl groups, and the shortest contact between those is H–Cl at 2.94 Å. Between atoms other than H it is N–I at 2.94 Å.", "The formation energy is relative to graphite, H₂ molecules, N₂ molecules, trigonal Se, orthorhombic S₈, solid I₂ and Cl₂ molecules.", "No moments survive from a start with parallel spins.", "The band gap is indirect, from Γ to the zone-boundary point k = (0, 0.5, 0). The least direct gap lies at a point near k = (0.33, 0.03, 0.17). Here k is in the reciprocal axes of the conventional cell.", "In our tests on crystals of molecules, so narrow a gap in r²SCAN+rVV10 was typically 25 to 40% narrower than HSE06's, which may itself be too narrow."]}, "run_times": {"relaxation_and_ground_state": ["The learned potential PET-MAD, first guess at the structure, which DFT may not use (36 atoms): 21 s on 4 vCPUs (Intel Xeon).", "r²SCAN+rVV10 single point, 3 runs (36 atoms): from 6 s (15 k-points) to 17 s (18 k-points, spin-polarised) on 16 vCPUs (AMD EPYC), summing to 40 s.", "r²SCAN+rVV10 relaxation, 4 runs (36 atoms): from 17 s (15 k-points, 7 steps) to 37 s (18 k-points, 11 steps) on 16 vCPUs (AMD EPYC), summing to 95 s.", "r²SCAN+rVV10 single point with band energies, 2 runs (36 atoms, 18 k-points): 19 s (bands at 21 k-points) and 21 s (bands at 53 k-points) on 16 vCPUs (AMD EPYC).", "r²SCAN+rVV10+SOC single point with band energies (36 atoms, 15 k-points, bands at 14 k-points): 31 s on 16 vCPUs (AMD EPYC).", "Together these used 56 vCPU-minutes."]}}